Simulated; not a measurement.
{"formula": "ZnBeTe2", "space_group": "Pmn2_1", "property": "point defect", "of": {"defect": "Be on Zn's site"}, "method": {"name": "r²SCAN+rVV10 supercell at one k-point, searched from several starting structures in PBEsol, corrected for its size, and set against HSE06's band edges", "program": "VASP 6.6.1, with our DFT code for the band edges and the permittivity, and pydefect 0.10.1 for the correction"}, "notes": ["Charges from +2 to −2 were calculated, in a supercell of 48 atoms whose images lie 10.2 Å apart. There, at one mean-value k-point, away from Γ, VASP relaxed 15 defect structures with PBEsol, and then, with r²SCAN+rVV10, the best at each charge that the defect held. A relaxation stops, often at its first step in the second functional, once it is predicted to gain under 4 meV more in the first or 8 meV in the second, and that gain is counted. One that runs out of steps may have up to 50 meV left. The size correction (after Kumagai and Oba) uses a static permittivity of 9.2 to 9.4 by axis.", "An electron that might trap itself beside it wasn't sought. Only the nearest neighbours are listed, so longer bonds may be left out. HSE06 often makes so wide a gap too narrow, by a few tenths of an eV or, in the widest, by over 2 eV, so levels may lie further from one edge or both than is given, and one just inside the true gap may be missed. The edges' error also passes into the formation energies of charged states, and of those with a shallow or localised carrier.", "The remaining notes are on the crystal's structure and ground state.", "The gap in r²SCAN+rVV10 is typically 20 to 30% too narrow, by our tests.", "With spin–orbit coupling a gap in r²SCAN+rVV10 is usually too narrow, so it needn't be nearer the real one than the gap without."], "structure": {"cell": {"a": 4.134, "b": 8.298, "c": 5.859}, "sites": [["Zn", "2a", 0, 0.1342, 0], ["Be", "2a", 0, 0.6169, 0.0014], ["Te", "2a", 0, 0.3887, 0.2672], ["Te", "2a", 0, 0.8625, 0.229]], "relaxed_in": "r²SCAN+rVV10", "starting_structure": "a calculated one from the Alexandria database"}, "values": {"host_band_gap_eV": 2.63, "stable_charges": [0], "transition_levels": [], "formation_energy_with_fermi_level_at_valence_band_top_eV": {"0": 0.03}, "formation_energy_with_fermi_level_in_mid_gap_eV": 0.03, "growth_for_these_energies": {"favours_the_defect": "most", "chemical_potentials_from_elements_at_0_K_eV": {"Be": 0.0, "Zn": -0.15}, "in_equilibrium_with": ["the phases into which the crystal would decompose, in its place", "solid BeTe from the Materials Project", "solid ZnTe from the Materials Project"]}}, "ground_state": {"method": "r²SCAN+rVV10", "program": "our DFT code", "energy_above_hull_meV_per_atom": 13, "magnetic_order": "none"}, "notes_on_the_results": {"notes": ["Aligned by the mean electrostatic potential, HSE06's valence-band top lies 0.27 eV below r²SCAN+rVV10's, and its conduction-band bottom 0.17 eV above r²SCAN+rVV10's, whose gap is 2.19 eV with the supercell's settings. These values leave out spin–orbit coupling, which narrows the ground state's gap by 0.25 eV. Unless it is said below, a deep level stays put while those edges move, so its depth changes by that edge's shift.", "The defect is neutral at every Fermi level, with no level in the gap.", "At a charge of 0, it has 4 Te at 2.45 to 2.50 Å, where Zn had 4 Te at 2.62 Å.", "These energies put the crystal 13 meV per atom above its competing phases of other formulas, which is within the functional's error, so it is taken as level with them, which narrows the chemical potentials' range or fixes them."], "on_the_method": {"known_error": "This sort of defect wasn't checked systematically, but donors' levels deeper than 0.1 eV were 0.4 eV from measured ones on average, and anion vacancies' 0.6 eV; formation energies were 0.5 eV off for Schottky and Frenkel pairs, nearly all in halides, and a like calculation of neutral oxygen vacancies was 0.8 eV off."}}, "run_times": {"this_property": ["Our DFT code, r²SCAN single point, 2 runs (8 atoms): 7 s (48 k-points) and 15 s (210 k-points) on 4 vCPUs (AMD EPYC).", "Our DFT code, r²SCAN single point with band energies, 2 runs (8 atoms, 48 k-points): 13 s (bands at 18 k-points) and 26 s (bands at 87 k-points) on 4 vCPUs (AMD EPYC).", "Our DFT code, HSE06 single point with band energies (8 atoms, 64 k-points, bands at 1 k-point): 46 s on 16 vCPUs (Intel Xeon).", "Our DFT code, r²SCAN single point with band energies (8 atoms, 108 k-points, bands at 4 k-points): 11 s on 4 vCPUs (Intel Xeon).", "Our DFT code, r²SCAN DFPT Γ-point phonons, permittivity and Born charges with their ground state (8 atoms, 80 k-points, 350-point k-mesh for the density and further k-points of its own for the field's response): 74 s on 16 vCPUs (Intel Xeon).", "pydefect, finite-size charge corrections, 12 runs: 1 to 3 s each on 4 vCPUs (AMD EPYC), summing to 24 s.", "Its runs, timed or not, include those on the perfect crystal, and any on an element, but not those behind its hull of competing phases."]}}